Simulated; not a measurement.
{"formula": "La2MgRh4Ga3", "space_group": "P-4m2", "property": "plasma frequency and Fermi velocity", "method": {"name": "r²SCAN", "program": "The DFT code and BoltzTraP2 26.3.1", "known_error": "In our tests on 28 metals, its plasma frequencies missed the measured ones by 13% in the median and were mostly too high, most of all in the magnets Fe and FeSn, at 1.7 and 2.6 times the measured."}, "notes": ["BoltzTraP2 interpolated the bands from 126 irreducible k-points. The sums over the Fermi surface are at 300 K, without spin–orbit coupling. The plasma frequency is Drude's, unscreened. All electrons are taken to have one mean free path λ, which isn't calculated. Correlations that make electrons heavier are left out."], "values": {"plasma_frequency_eV": 3.36, "rms_fermi_velocity_1e5_m_per_s": 4.39, "resistivity_times_mean_free_path_1e-16_ohm_m2": 20.0, "lowest_plasma_frequency_eV": 3.0, "highest_plasma_frequency_eV": 3.53, "resistivity_times_mean_free_path_along_best_axis_1e-16_ohm_m2": 17.9, "resistivity_times_mean_free_path_along_worst_axis_1e-16_ohm_m2": 25.9}, "structure": {"cell": {"a": 4.295, "c": 10.358}, "sites": [["La", "2g", 0, 0.5, 0.2644], ["Mg", "1a", 0, 0, 0], ["Rh", "1c", 0.5, 0.5, 0.5], ["Rh", "1d", 0, 0, 0.5], ["Rh", "2g", 0, 0.5, 0.8614], ["Ga", "1b", 0.5, 0.5, 0], ["Ga", "2g", 0, 0.5, 0.6193]], "relaxed_in": "r²SCAN", "starting_structure": "a calculated one from the Alexandria database"}, "ground_state": {"method": "r²SCAN", "program": "dft", "energy_above_hull_meV_per_atom": 0, "magnetic_order": "none"}, "notes_on_the_results": {"notes": ["The plasma frequency is 3.53 eV in the ab plane and 3.00 along c, with a root mean square of 3.36. On their own k-mesh, these sums have 0.43 states per eV and atom at the Fermi level.", "The resistivity times λ is 17.9 × 10⁻¹⁶ Ω m² in the ab plane and 25.9 along c, with a harmonic mean of 20.0."]}, "run_times": {"this_property": ["r²SCAN single point with band energies (10 atoms, 256 k-points, bands at 50 k-points): 30 s on 4 vCPUs (AMD EPYC).", "r²SCAN single point with band energies, 2 runs (10 atoms, 256 k-points): 16 s (bands at 126 k-points) and 31 s (bands at 320 k-points) on 16 vCPUs (AMD EPYC).", "BoltzTraP2, band interpolation and Boltzmann transport, 2 runs (10 atoms, 9 bands): 3 s (126 irreducible k-points) and 4 s (50 irreducible k-points) on 4 vCPUs (Intel Xeon).", "Together these used 15 vCPU-minutes."]}}